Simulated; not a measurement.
{"formula": "Cs2RbCd2Cl7", "space_group": "I4/mmm", "property": "electric field gradients and quadrupole couplings", "method": {"name": "r²SCAN+rVV10", "program": "dft", "known_error": "In our tests on 74 crystals, 83 quadrupole couplings of various elements lay typically 10% from the measured ones, and within 25% four times in five, though small ones can be far off."}, "notes": ["The gradients are for atoms at rest. Vzz is the tensor's principal value of largest size. A coupling is the size of eQVzz/h, for the isotope's tabulated quadrupole moment Q (Stone, IAEA, INDC(NDS)-0833, 2021). A site's number counts its element's sites in the structure's order.", "The remaining notes are on the crystal's structure and ground state.", "The gap of a halide in r²SCAN+rVV10 is typically 25 to 35% too narrow, by our tests."], "values": {"sites": {"Cs": {"Vzz_1e21_V_per_m2": -1.58, "asymmetry": 0.0, "isotope": "133Cs", "quadrupole_coupling_size_MHz": 0.131, "highest_NQR_line_MHz": 0.028}, "Rb": {"Vzz_1e21_V_per_m2": 0.49, "asymmetry": 0.0, "isotope": "87Rb", "quadrupole_coupling_size_MHz": 1.58, "highest_NQR_line_MHz": 0.791}, "Cd": {"Vzz_1e21_V_per_m2": -2.51, "asymmetry": 0.0}, "Cl1": {"Vzz_1e21_V_per_m2": 12.1, "asymmetry": 0.0, "Vzz_axis": "along c (towards a neighbouring Cd)", "isotope": "35Cl", "quadrupole_coupling_size_MHz": 23.8, "highest_NQR_line_MHz": 11.9}, "Cl2": {"Vzz_1e21_V_per_m2": 7.52, "asymmetry": 0.0, "Vzz_axis": "along c (towards a neighbouring Cd)", "isotope": "35Cl", "quadrupole_coupling_size_MHz": 14.9, "highest_NQR_line_MHz": 7.43}, "Cl3": {"Vzz_1e21_V_per_m2": 11.3, "asymmetry": 0.06, "Vzz_axis": "at right angles to c (towards a neighbouring Cd)", "isotope": "35Cl", "quadrupole_coupling_size_MHz": 22.3, "highest_NQR_line_MHz": 11.2}}}, "structure": {"cell": {"a": 5.208, "c": 27.023}, "sites": [["Cs", "4e", 0, 0, 0.1805], ["Rb", "2a", 0, 0, 0], ["Cd", "4e", 0, 0, 0.403], ["Cl", "2b", 0, 0, 0.5], ["Cl", "4e", 0, 0, 0.3077], ["Cl", "8g", 0, 0.5, 0.0914]], "relaxed_in": "r²SCAN+rVV10", "starting_structure": "a calculated one from the Alexandria database"}, "ground_state": {"method": "r²SCAN+rVV10", "program": "dft", "energy_above_hull_meV_per_atom": 10, "magnetic_order": "none"}, "notes_on_the_results": {"notes": ["By Löwdin's projections, Cl1's p orbital along the axis of Vzz holds 1.81 electrons, and the two across it 1.96 each on average; Cl2's p orbital along the axis of Vzz holds 1.80 electrons, and the two across it 1.88 each on average; Cl3's p orbital along the axis of Vzz holds 1.81 electrons, and the two across it 1.92 each on average. These counts move charge from anions to cations, so they compare only between sites with like neighbours, and to about 0.03 electron. In our tests an imbalance of under 0.2 electron followed the gradient poorly."]}, "run_times": {"this_property": ["r²SCAN+rVV10 single point with electric field gradients (12 atoms, 100 k-points): 11 s on 4 vCPUs (AMD EPYC).", "r²SCAN+rVV10 single point (12 atoms, 100 k-points): 28 s on 4 vCPUs (Intel Xeon).", "Together these used 2.6 vCPU-minutes."]}}